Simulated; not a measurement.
{"formula": "Sc4IrPd3", "space_group": "P4/mmm", "property": "magnetic moments under pressure", "method": {"name": "r²SCAN, from cells of slightly less and more volume with the shape and atoms relaxed, at 0 K", "program": "dft", "known_error": "In our tests of r²SCAN on three strongly magnetic metals, the net moment's fall with pressure was within 12% of the measured one in two of them, but three times too small in YFe₂, and in 29 crystals whose d ln m/d ln V was 1 or more, another meta-GGA found no magnetic order in half, and typically differed by a factor of two in the rest."}, "notes": ["The values leave out spin–orbit coupling."], "caution": "The crystal's structure or ground state is in some doubt; see the notes after the results.", "values": {"log_moment_slope_with_log_volume": null, "hydrostatic_bulk_modulus_GPa": 131}, "structure": {"cell": {"a": 3.239, "c": 13.363}, "sites": [["Sc", "2g", 0, 0, 0.1206], ["Sc", "2g", 0, 0, 0.3738], ["Ir", "1c", 0.5, 0.5, 0], ["Pd", "1d", 0.5, 0.5, 0.5], ["Pd", "2h", 0.5, 0.5, 0.2479]], "relaxed_in": "r²SCAN", "starting_structure": "a calculated one from the Alexandria database"}, "ground_state": {"method": "r²SCAN", "program": "dft", "energy_above_hull_meV_per_atom": 11, "magnetic_order": "ferromagnetic", "kind_of_order_is_decided_in_this_method": false}, "notes_on_the_results": {"notes": ["With 2% less and more volume (steps of 0.02 in ln V), and the shape and atoms relaxed, in the same magnetic order, the pressure changes by +2.74 and −2.50 GPa, which is a bulk modulus of 131 GPa. Each 1% of volume changes a by 0.37% and c by 0.27%.", "The moments are too weak for a slope, at 0.013 μB per atom. From the squeezed cell to the stretched one, the integral of the spin density's size is 0.000, 0.013 and 0.023 μB per atom.", "The remaining notes are on the crystal's structure and ground state.", "The magnetic order is undecided, since the lowest states are too close to rank with confidence. DFT often gives a metal weak moments that the real one lacks, so this one's may not be real."]}, "run_times": {"this_property": ["r²SCAN relaxation in a fixed cell, 7 runs (8 atoms, 676 k-points, spin-polarised): from 13 s (2 steps) to 54 s (3 steps) on 16 vCPUs, summing to 3.3 min."]}}